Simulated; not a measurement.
{"material": "amorphous Si₉₀H₁₀ at 2.382 g/cm³", "family": "covalent amorphous films", "design": {"base": "Si", "second": "H", "second_percent": 10, "third": null, "third_percent": 0, "fourth": null, "fourth_percent": 0, "packing": 104}, "nominal_atomic_percent": {"H": 10.0, "Si": 90.0}, "method": "One cell of this glass, which learned potentials quenched from the melt and DFT then relaxed. One cell's values scatter about the glass's. Springs hindered gas molecules from forming while it was hot, and where there is Si they also hinder any O from bonding to C or H. The density is an input. So fast a quench leaves far more dangling bonds than a real film has, and the composition may really crystallise or unmix. VASP then calculated the cells in r²SCAN+rVV10 at one k-point, without spin. A cell counts as relaxed if no force is over 0.15 eV/Å. A learned potential proposes how the ions follow a strain or a field, and directions in which it slides are pinned. That can leave one cell's modulus a fifth too high. The moduli are Voigt's averages, an upper bound. Neighbours are counted within 0.4 Å of the sum of their covalent radii but not across four-membered rings, and their means are over the atoms other than hydrogen. The mean bond length averages each kind of bond's median, and leaves out bonds to hydrogen. The formation energy is from the elements' crystals and molecules, whose runs had their own cutoff and k-meshes, with no correction. The electrons' responses are plain r²SCAN's. The spectrum is of independent electrons on a finer mesh, with the empty bands raised by HSE06's shift. The index is at 633 nm, from ε∞ in a finite field, with that spectrum's dispersion. A defect's absorption can pull a cell's index below √ε∞.", "check_against_measurements": {"summary": "Against measurements on deposited films, at their measured densities, this method's mean error, and its root-mean-square error in a change, were: Young's modulus 15% high and 31% (9 cases, and 4 with no value); index 31% high and 76% (10 cases, and 7 with no value); dielectric constant κ 4% low and 23% (13 cases, and 1 with no value). Over amorphous materials of all sorts, they were 1% high and 2% for 50 bond lengths, and 1% high and 13% for 53 coordination numbers. The index did no better than predicting no change. No formation energy or thermal conductivity was compared.", "properties": {"Young's modulus": {"bar": "missed, with an error in a change of 31%, against a bar of 22% and 143% for predicting no change", "least_change_taken_as_resolved": "37%"}, "dielectric constant κ": {"bar": "missed, with an error in a change of 23%, against a bar of 15% and 40% for predicting no change", "least_change_taken_as_resolved": "27%"}, "mean bond length": {"bar": "missed, with an error in a change of 2.7% among films, against a bar of 2% and 22% for predicting no change", "least_change_taken_as_resolved": "4%"}, "mean coordination number": {"bar": "missed, with an error in a change of 13% (15% among films), against a bar of 10% and 69% for predicting no change", "least_change_taken_as_resolved": "17%"}}, "failed": {"refractive index": "an error in a change of 76%, against a bar of 3.5% and 18% for predicting no change"}}, "atoms_in_the_cell": {"H": 12, "Si": 99}, "density_g_per_cm3": 2.382, "youngs_modulus_gpa": 119.876, "mean_coordination": 3.98, "mean_bond_length_angstrom": 2.338, "formation_energy_ev_per_atom": 0.266, "pressure_gpa": 3.354, "bulk_modulus_gpa": 83.178, "shear_modulus_gpa": 47.577, "failures": [], "structure_from_the_learned_potential": {"cubic_cell_side_angstrom": 12.486, "positions_angstrom": {"H": [[2.257, 10.926, 8.266], [4.468, 7.506, 8.122], [9.729, 6.824, 4.504], [6.757, 8.298, 4.077], [11.776, 1.41, 4.968], [1.531, 7.494, 6.387], [1.892, 7.991, 3.73], [0.395, 11.648, 12.399], [2.004, 9.152, 5.399], [11.364, 5.628, 9.42], [11.422, 5.961, 6.434], [1.17, 6.237, 8.342]], "Si": [[3.395, 8.88, 5.843], [1.599, 2.656, 1.325], [11.353, 12.464, 5.047], [9.854, 9.839, 3.641], [7.538, 9.689, 11.565], [10.251, 0.828, 1.728], [9.309, 9.729, 8.032], [2.181, 1.762, 4.904], [2.509, 9.37, 11.724], [11.156, 11.573, 2.896], [12.103, 6.146, 2.513], [9.314, 0.55, 12.137], [6.668, 3.794, 8.519], [5.409, 11.802, 12.486], [3.206, 2.457, 10.237], [0.154, 9.986, 2.101], [3.262, 3.614, 12.353], [10.014, 11.915, 8.49], [1.008, 3.789, 9.941], [5.222, 3.881, 3.226], [1.711, 6.136, 6.957], [3.265, 1.516, 7.978], [11.801, 2.555, 11.026], [3.77, 6.777, 1.481], [9.228, 2.8, 11.442], [11.794, 2.477, 0.899], [5.843, 8.732, 10.296], [1.776, 7.944, 9.871], [3.504, 9.145, 1.397], [3.7, 11.218, 10.966], [0.853, 10.621, 7.869], [9.193, 4.233, 6.057], [9.266, 6.39, 7.174], [6.343, 0.856, 3.276], [2.191, 11.003, 2.241], [3.276, 5.873, 11.887], [8.632, 1.058, 7.479], [4.588, 10.232, 9.118], [0.481, 10.877, 5.597], [11.208, 9.543, 10.903], [7.322, 2.903, 6.503], [6.877, 3.298, 11.86], [2.299, 0.517, 11.192], [11.596, 9.021, 5.062], [7.347, 9.637, 6.862], [8.955, 4.693, 2.308], [6.494, 6.969, 4.714], [5.623, 2.201, 5.08], [8.739, 1.405, 3.492], [12.466, 4.941, 6.101], [3.75, 2.984, 6.242], [12.463, 3.392, 7.815], [10.826, 8.197, 7.139], [10.401, 7.865, 12.293], [8.805, 6.804, 10.985], [7.227, 8.659, 1.11], [9.902, 6.614, 3.031], [12.133, 4.254, 3.909], [10.667, 11.799, 10.719], [10.193, 2.809, 7.621], [6.136, 6.606, 1.214], [7.961, 10.475, 4.813], [1.758, 3.527, 3.44], [2.534, 0.537, 1.08], [5.585, 10.15, 1.655], [5.581, 5.834, 8.257], [9.03, 12.482, 5.385], [0.12, 0.532, 10.306], [6.021, 11.099, 3.729], [2.288, 11.888, 4.384], [4.829, 0.973, 1.459], [3.858, 5.3, 6.734], [1.14, 1.582, 6.98], [5.676, 2.338, 10.031], [6.891, 5.631, 11.717], [9.871, 5.665, 9.31], [9.389, 8.479, 1.838], [0.415, 10.156, 12.335], [7.084, 7.247, 6.985], [4.233, 11.012, 5.23], [6.123, 11.393, 7.892], [6.901, 5.407, 3.034], [5.135, 6.499, 10.481], [11.886, 6.074, 0.151], [3.362, 5.322, 3.311], [4.81, 0.288, 6.615], [7.42, 11.987, 11.412], [10.34, 4.261, 0.431], [4.181, 6.783, 4.965], [9.865, 3.456, 3.984], [3.374, 8.535, 8.162], [7.052, 0.49, 9.317], [12.312, 8.83, 8.934], [12.221, 0.087, 8.061], [8.881, 3.618, 9.326], [8.111, 8.558, 9.674], [0.448, 8.07, 3.41], [1.164, 5.934, 10.971], [5.228, 3.14, 1.005]]}}, "structure_relaxed_by_dft": {"cubic_cell_side_angstrom": 12.486, "positions_angstrom": {"H": [[2.248, 10.813, 8.24], [4.377, 7.472, 8.149], [9.788, 6.814, 4.515], [6.792, 8.318, 4.061], [11.75, 1.439, 4.99], [1.578, 7.472, 6.392], [1.899, 7.992, 3.7], [0.416, 11.611, 12.379], [2.01, 9.18, 5.37], [11.354, 5.667, 9.411], [11.427, 6.013, 6.396], [1.238, 6.193, 8.339]], "Si": [[3.399, 8.908, 5.85], [1.608, 2.692, 1.3], [11.354, 12.477, 5.032], [9.853, 9.857, 3.623], [7.551, 9.669, 11.581], [10.293, 0.84, 1.717], [9.314, 9.727, 8.038], [2.215, 1.781, 4.903], [2.521, 9.358, 11.704], [11.181, 11.582, 2.877], [12.135, 6.122, 2.495], [9.299, 0.543, 12.162], [6.659, 3.768, 8.526], [5.387, 11.809, 0.007], [3.209, 2.432, 10.24], [0.161, 9.974, 2.083], [3.287, 3.649, 12.324], [10.052, 11.912, 8.498], [0.976, 3.793, 9.922], [5.167, 3.89, 3.215], [1.72, 6.091, 6.935], [3.217, 1.561, 7.967], [11.822, 2.582, 11.042], [3.733, 6.79, 1.472], [9.206, 2.793, 11.449], [11.798, 2.529, 0.924], [5.883, 8.725, 10.27], [1.745, 7.971, 9.849], [3.507, 9.161, 1.383], [3.695, 11.238, 10.965], [0.815, 10.606, 7.856], [9.132, 4.264, 6.071], [9.236, 6.407, 7.181], [6.362, 0.815, 3.241], [2.192, 11.007, 2.25], [3.262, 5.898, 11.868], [8.656, 1.028, 7.472], [4.62, 10.269, 9.129], [0.467, 10.893, 5.59], [11.192, 9.522, 10.884], [7.285, 2.891, 6.5], [6.869, 3.297, 11.879], [2.285, 0.516, 11.205], [11.597, 9.035, 5.043], [7.341, 9.641, 6.867], [8.929, 4.696, 2.328], [6.512, 6.999, 4.72], [5.677, 2.187, 5.008], [8.753, 1.376, 3.473], [12.43, 4.954, 6.07], [3.84, 2.97, 6.217], [12.427, 3.397, 7.795], [10.806, 8.192, 7.108], [10.42, 7.85, 12.309], [8.804, 6.798, 11.023], [7.238, 8.642, 1.126], [9.931, 6.602, 3.037], [12.105, 4.228, 3.886], [10.648, 11.78, 10.746], [10.158, 2.819, 7.603], [6.112, 6.605, 1.238], [7.971, 10.461, 4.82], [1.761, 3.555, 3.438], [2.51, 0.544, 1.09], [5.593, 10.142, 1.649], [5.58, 5.803, 8.263], [9.036, 12.467, 5.376], [0.106, 0.527, 10.367], [6.029, 11.074, 3.733], [2.296, 11.887, 4.399], [4.814, 0.969, 1.465], [3.879, 5.286, 6.704], [1.102, 1.59, 6.961], [5.713, 2.296, 10.05], [6.88, 5.633, 11.74], [9.858, 5.683, 9.325], [9.4, 8.464, 1.848], [0.415, 10.109, 12.311], [7.04, 7.263, 7.006], [4.258, 11.046, 5.267], [6.179, 11.415, 7.903], [6.882, 5.404, 3.066], [5.137, 6.494, 10.475], [11.895, 6.05, 0.141], [3.339, 5.371, 3.311], [4.821, 0.326, 6.688], [7.411, 11.96, 11.462], [10.3, 4.263, 0.442], [4.196, 6.813, 4.964], [9.822, 3.441, 4.014], [3.379, 8.584, 8.169], [7.108, 0.462, 9.368], [12.268, 8.815, 8.899], [12.269, 0.103, 8.121], [8.886, 3.619, 9.33], [8.145, 8.551, 9.694], [0.444, 8.061, 3.409], [1.154, 5.943, 10.944], [5.211, 3.133, 1.003]]}}, "run_times": ["melt and quenches on learned NEPs in LAMMPS, and an anneal on PET-MAD-S 1.6, 6 runs (105 to 111 atoms): 2,851 to 6,356 s each on 4 vCPUs (AMD EPYC, Intel Xeon).", "r²SCAN+rVV10 relaxation in VASP, 6 runs (105 to 111 atoms): 160 to 742 s each on 16 vCPUs (AMD EPYC, Intel Xeon).", "r²SCAN response to a field in VASP, with no result, 2 runs: 38 to 51 s each on 16 vCPUs (AMD EPYC, Intel Xeon).", "r²SCAN+rVV10 elastic constants in VASP, 5 runs (105 to 111 atoms): 367 to 720 s each on 16 vCPUs (AMD EPYC, Intel Xeon).", "HSE06 levels in VASP, 4 runs (105 to 111 atoms): 67 to 82 s each on 16 vCPUs (AMD EPYC).", "r²SCAN optical spectrum in VASP, 4 runs (105 to 111 atoms): 173 to 350 s each on 16 vCPUs (AMD EPYC, Intel Xeon).", "r²SCAN response to a field in VASP, 2 runs (105 to 106 atoms): 570 to 1,143 s each on 16 vCPUs (AMD EPYC, Intel Xeon).", "r²SCAN+rVV10 force constants in VASP, 2 runs (105 to 106 atoms): 324 to 361 s each on 16 vCPUs (AMD EPYC).", "r²SCAN+rVV10 elastic constants in VASP, with no result: 622 s on 16 vCPUs (Intel Xeon)."]}